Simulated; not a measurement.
{"film": "amorphous HfSiO₄", "guest": "Au", "charge": "+1", "method": "Plane-wave PAW DFT in our DFT code, at Γ, in fixed periodic cells with one added atom of the guest. Many starts were proposed by a learned potential, and r²SCAN found every structure here, with a cutoff of 330 eV, coarse grids and a held total spin. Energies are single points at those structures, with a free spin and the program's search for lower electronic states, in r²SCAN, r²SCAN+rVV10 and PBEsol at 570 eV, and in HSE06 and DD-PBE0 at 510 eV. (The cutoffs are smooth, and the program's warnings quote their upper ends, 10% higher.) Another method may prefer another site, spin or path than r²SCAN's. DD-PBE0 is PBE0 with 1/ε∞ of exact exchange, here 0.33. A full shell with a wide gap was tested for a magnetic state only in r²SCAN. There is no spin–orbit coupling, and no thermal or zero-point term. A cell's highest filled and lowest empty Kohn–Sham levels are given where they lie at the guest, shifted for its images, which can put them outside the gap.", "cells": "The film is modelled by 6 periodic cells, with no surface, which were chosen from 8 for a low energy, a wide gap and few dangling bonds. First the learned potential PET-MAD-S 1.6 quenched them from the melt at a median rate of about 70 K/ps, with springs to keep hot anions from pairing. r²SCAN, in an earlier build of our DFT code, then aged each by keeping whichever of over 100 local disturbances lowered it, and r²SCAN+rVV10 relaxed it to zero stress. This record uses 3 of them.", "check_against_measurements": "This film and charge haven't been checked. In the method's main check, which it missed, singly charged ions' barriers in SiO₂ and As₂Se₃ were about a quarter too low. Six looser comparisons were from 56% too low to 31% too high, and four disputed or doubtful measurements were missed by factors of 2 to 9.", "known_errors": "Cells' barriers scatter by a median 21% of their mean. A missed chain leaves a barrier too high, and a missed site too low. Searched twice as hard from another seed, 11 barriers under 2.8 eV moved by a mean of 7% (37% at worst). Higher ones are usually too high: 11 moved by a mean of 12% (39% at worst), mostly downwards. The RPA, at r²SCAN's structures, differed from 113 full shells' barriers by a mean of 4%, and VASP's r²SCAN from 14 barriers by 1%. In cells four times as large, 9 barriers at charge +1 moved by a mean of 1.4%, and 3 other saddles weren't found again. Real films have rarer and deeper traps, and other defects, than a few small cells do.", "film_alone": {"atoms_in_a_cell": {"Hf": 18, "O": 72, "Si": 18}, "density_g_per_cm3": 5.52, "r²SCAN_permittivity_at_Γ_as_a_median_of_three_cells": {"static": 8.7, "optical": 3.03}, "gap_at_Γ_eV": {"r²SCAN": 4.81, "r²SCAN+rVV10": 4.77, "PBEsol": 4.25, "HSE06": 5.96, "DD-PBE0": 7.52}}, "definitions": "A cell's barrier is the highest top on the lowest chain of hops found that takes the guest from its lowest site to a site at least 10 Å away, and counts from the lowest site. The search, in r²SCAN, pulled the guest from the low sites in many directions, ran elastic bands between some of them, converged the saddles that mattered, and relaxed to both sides of each. The other methods were run only at the first site and r²SCAN's one or two highest tops, so they can miss their own highest. It's that atom's own barrier, with no field and no other defect. The charge is the whole cell's, and the barrier has no correction for its images. The film's strain energy is that of its atoms as they stand, with the guest taken away, over the untouched film. Its lasting change compares the last site with the first, each emptied and relaxed. Two of the film's atoms count as bonded up to 0.33 Å over their covalent radii's sum, unless both are Si, Ge, B or P and they share two or more N, O or C neighbours. A bond is listed as broken or made only if their distance also changes by over 0.5 Å, and a metal's contacts with metals, Si or Ge aren't listed.", "this_charge's_mean_energy_over_the_stablest_at_mid-gap_eV": {"r²SCAN": 0.0, "HSE06": 0.0}, "mean_barrier_eV": {"r²SCAN": 1.4, "r²SCAN+rVV10": 1.4, "PBEsol": 1.29, "HSE06": 1.32, "DD-PBE0": 1.31}, "methods_spread_percent_of_r²SCAN's": 8, "methods_agree_on_the_cells'_order": true, "rates": {"about": "log₁₀ of the rate a second of such a move, from each method's mean barrier, with an assumed prefactor of 10¹³ a second, no field, and the film and the charge unchanged. An error of 0.2 eV is 1.5 powers of ten at 400 °C.", "100 °C": {"r²SCAN": -5.9, "r²SCAN+rVV10": -5.9, "PBEsol": -4.4, "HSE06": -4.8, "DD-PBE0": -4.7, "r²SCAN's_slowest_and_fastest_cells": [-9.2, -0.8]}, "400 °C": {"r²SCAN": 2.5, "r²SCAN+rVV10": 2.5, "PBEsol": 3.3, "HSE06": 3.1, "DD-PBE0": 3.2, "r²SCAN's_slowest_and_fastest_cells": [0.7, 5.4]}}, "by_cell": {"cell 1": {"search": "315 pulls and 33 bands met 71 sites and 15 converged saddles, in 6,510 force calls, of which the last 3,871 gained little or nothing.", "barrier_eV": {"r²SCAN": 1.02, "r²SCAN+rVV10": 1.05, "PBEsol": 0.9, "HSE06": 0.85, "DD-PBE0": 0.82}, "r²SCAN": {"lowest_site": {"film's_bonds_changed": {"broken": {"Hf–O": 2, "Si–O": 1}, "made": {"Hf–O": 2}}, "neighbours_Å": "O 2.04, O 2.16, Hf 3.17", "guest's_Bader_charge_e": 0.45, "cell's_moment_μB": 0, "highest_filled_level": {"over_the_film's_valence_edge_eV": 0.42, "share_on_the_guest": 0.48}, "film's_strain_energy_eV": 0.91, "atoms_within_3.6_Å_of_the_guest_xyz": "O 1.96 0.21 -0.54; O -2.09 0.17 0.51; O -0.49 0.54 2.61; O -0.06 -2.61 1.09; Si -2.62 0.31 -1.05; O -1.77 1.47 -1.77; O 0.57 2.62 -1.40; O -2.25 -1.06 -1.83; Hf 2.78 0.90 1.18; Hf 0.34 -1.51 2.76; O 2.21 -0.73 2.18; Hf -0.49 2.48 2.01; Si -1.04 2.82 -1.27; O -1.27 3.01 0.31; O 1.59 2.43 1.77; O 1.09 -2.10 -2.48; Hf 2.63 -0.99 -2.05"}, "highest_top": {"distance_from_the_lowest_site_Å": 2.9, "film's_bonds_changed_since_then": {"broken": {"Hf–O": 2}, "made": {"Hf–O": 2, "Si–O": 1}}, "neighbours_Å": "O 2.17, O 2.35, O 2.43, O 2.58", "guest's_Bader_charge_e": 0.55, "cell's_moment_μB": 0, "highest_filled_level": {"over_the_film's_valence_edge_eV": 0.56, "share_on_the_guest": 0.64}, "lowest_empty_level": {"over_the_film's_valence_edge_eV": 3.98, "share_on_the_guest": 0.39}, "film's_strain_energy_eV": 0.57, "atoms_within_3.6_Å_of_the_guest_xyz": "O -0.16 1.39 -1.67; O 1.93 -0.55 1.22; O -1.24 -1.24 1.69; O 1.48 -1.83 -1.04; O -0.41 2.70 0.70; O -2.86 -0.17 -0.25; Si 2.08 -1.98 0.47; Si -2.62 -0.41 1.33; Si -0.75 2.74 -0.87; O 0.15 0.46 3.01; Si -0.28 0.73 -3.19; O -2.42 1.17 1.89; O 0.63 -0.62 -3.17; Si -0.49 -1.01 3.14; Si 1.94 -1.24 -2.47; O 1.26 -3.14 1.22"}, "hops": [{"top_eV": 0.31, "neighbours_at_the_top_Å": "O 2.12, O 2.50, O 2.52", "next_site_eV": 0.12, "neighbours_there_Å": "O 2.05, O 2.16", "guest_moves_Å": 1.1, "film's_largest_move_Å": 0.9, "lesser_sites_passed": 2}, {"top_eV": 0.63, "neighbours_at_the_top_Å": "O 2.15, O 2.25", "next_site_eV": 0.42, "neighbours_there_Å": "O 2.02, O 2.06", "guest_moves_Å": 1.6, "film's_largest_move_Å": 0.4}, {"top_eV": 1.02, "neighbours_at_the_top_Å": "O 2.17, O 2.35, O 2.43, O 2.58", "next_site_eV": 0.25, "neighbours_there_Å": "O 2.10, O 2.19", "guest_moves_Å": 4.0, "film's_largest_move_Å": 0.4, "lesser_sites_passed": 2}, {"top_eV": 0.7, "neighbours_at_the_top_Å": "O 2.38", "next_site_eV": 0.44, "neighbours_there_Å": "O 2.21, O 2.21", "guest_moves_Å": 1.9, "film's_largest_move_Å": 0.3}, {"top_eV": 0.79, "neighbours_at_the_top_Å": "O 2.16, O 2.29", "next_site_eV": 0.46, "neighbours_there_Å": "O 2.02, O 2.06", "guest_moves_Å": 1.6, "film's_largest_move_Å": 0.3}, {"top_eV": 0.82, "neighbours_at_the_top_Å": "O 2.20, O 2.36, O 2.52", "next_site_eV": 0.39, "neighbours_there_Å": "O 2.04, O 2.05", "guest_moves_Å": 2.7, "film's_largest_move_Å": 0.9, "lesser_sites_passed": 2}], "film's_bonds_changed_at_the_end": {"broken": {"Hf–O": 1}, "made": {"Hf–O": 1}}, "lasting_change_in_the_film_eV": -0.01}}, "cell 2": {"search": "251 pulls and 29 bands met 54 sites and 14 converged saddles, in 6,194 force calls, of which the last 3,863 gained little or nothing.", "barrier_eV": {"r²SCAN": 1.52, "r²SCAN+rVV10": 1.54, "PBEsol": 1.47, "HSE06": 1.43, "DD-PBE0": 1.42}, "r²SCAN": {"lowest_site": {"film's_bonds_changed": "none", "neighbours_Å": "O 1.98, O 2.07", "guest's_Bader_charge_e": 0.5, "cell's_moment_μB": 0, "highest_filled_level": {"over_the_film's_valence_edge_eV": 0.17, "share_on_the_guest": 0.66}, "film's_strain_energy_eV": 0.63, "atoms_within_3.6_Å_of_the_guest_xyz": "O -0.21 1.92 -0.44; O 0.31 -2.00 0.43; O 2.69 0.26 1.07; O -2.10 -1.68 1.24; Si -0.97 -2.79 1.19; O 1.81 0.66 -2.66; Si 1.47 -2.95 -0.32; O -1.54 0.86 2.81; O 2.63 -1.91 -0.69; O -0.54 1.02 -3.13; Hf 0.81 2.59 -2.05; O 0.13 -1.53 -3.06; Hf -2.96 0.00 1.78; O -3.09 1.59 0.60; Si 3.47 -0.71 0.00; Si 0.64 -0.11 -3.51"}, "highest_top": {"distance_from_the_lowest_site_Å": 2.9, "film's_bonds_changed_since_then": "none", "neighbours_Å": "O 2.26, O 2.33, O 2.41", "guest's_Bader_charge_e": 0.58, "cell's_moment_μB": 0, "highest_filled_level": {"over_the_film's_valence_edge_eV": 0.34, "share_on_the_guest": 0.65}, "lowest_empty_level": {"over_the_film's_valence_edge_eV": 3.5, "share_on_the_guest": 0.46}, "film's_strain_energy_eV": 0.41, "atoms_within_3.6_Å_of_the_guest_xyz": "O -1.59 1.60 0.00; O 1.70 0.73 1.42; O -0.64 -2.31 -0.24; O 0.21 -1.27 -2.49; O 2.44 -1.49 -0.08; O -2.21 -0.88 -1.70; Si -1.10 -2.02 -1.83; O -0.63 1.65 2.41; Si 0.91 1.29 2.73; Si -1.37 2.56 1.31; Hf 3.19 0.29 0.25; O 2.53 0.99 -1.75; Hf -3.12 0.73 -1.05"}, "hops": [{"top_eV": 0.81, "neighbours_at_the_top_Å": "O 2.08, O 2.36, O 2.55", "next_site_eV": 0.5, "neighbours_there_Å": "O 1.99, O 2.06", "guest_moves_Å": 1.7, "film's_largest_move_Å": 0.2}, {"top_eV": 1.52, "neighbours_at_the_top_Å": "O 2.26, O 2.33, O 2.41", "next_site_eV": 0.46, "neighbours_there_Å": "O 1.99, O 2.07", "guest_moves_Å": 5.7, "film's_largest_move_Å": 0.2, "lesser_sites_passed": 5}, {"top_eV": 0.74, "neighbours_at_the_top_Å": "O 2.05, O 2.34, O 2.44", "next_site_eV": 0.55, "neighbours_there_Å": "O 2.03, O 2.13", "guest_moves_Å": 1.3, "film's_largest_move_Å": 0.3}, {"top_eV": 1.1, "neighbours_at_the_top_Å": "O 2.22, O 2.26, O 2.60", "next_site_eV": 0.91, "neighbours_there_Å": "O 2.10, O 2.14", "guest_moves_Å": 1.8, "film's_largest_move_Å": 0.2}, {"top_eV": 1.19, "top_is": "the highest point of a pull or a band, as no saddle converged", "neighbours_at_the_top_Å": "O 2.34, O 2.51, O 2.56, O 2.57", "next_site_eV": 0.54, "neighbours_there_Å": "O 2.05, O 2.12", "guest_moves_Å": 1.9, "film's_largest_move_Å": 0.4}, {"top_eV": 1.3, "neighbours_at_the_top_Å": "O 2.19, O 2.44, O 2.58", "next_site_eV": 1.22, "neighbours_there_Å": "O 2.18, O 2.23", "guest_moves_Å": 1.4, "film's_largest_move_Å": 0.4}], "film's_bonds_changed_at_the_end": "none", "lasting_change_in_the_film_eV": 0.0}}, "cell 3": {"search": "291 pulls and 4 bands met 58 sites and 15 converged saddles, in 5,594 force calls, of which the last 3,770 gained little or nothing.", "barrier_eV": {"r²SCAN": 1.65, "r²SCAN+rVV10": 1.61, "PBEsol": 1.51, "HSE06": 1.7, "DD-PBE0": 1.69}, "r²SCAN": {"lowest_site": {"film's_bonds_changed": "none", "neighbours_Å": "O 2.00, O 2.01", "guest's_Bader_charge_e": 0.53, "cell's_moment_μB": 0, "highest_filled_level": {"over_the_film's_valence_edge_eV": -0.04, "share_on_the_guest": 0.67}, "film's_strain_energy_eV": 0.58, "atoms_within_3.6_Å_of_the_guest_xyz": "O -1.05 -0.85 1.48; O 1.20 0.64 -1.48; Si 2.79 0.49 -1.07; O 0.49 1.93 2.32; Hf 0.04 1.77 -2.76; O 3.10 -1.04 -0.66; O -3.08 -0.54 -1.19; Hf -0.86 -2.93 1.51; Si -2.29 -0.50 2.50; O 3.15 1.49 0.15"}, "highest_top": {"distance_from_the_lowest_site_Å": 7.6, "film's_bonds_changed_since_then": "none", "neighbours_Å": "O 2.13, O 2.26, O 2.45", "guest's_Bader_charge_e": 0.49, "cell's_moment_μB": 0, "highest_filled_level": {"over_the_film's_valence_edge_eV": 0.04, "share_on_the_guest": 0.57}, "lowest_empty_level": {"over_the_film's_valence_edge_eV": 2.99, "share_on_the_guest": 0.45}, "film's_strain_energy_eV": 0.78, "atoms_within_3.6_Å_of_the_guest_xyz": "O -0.45 1.45 -1.49; O 1.79 0.25 1.35; O -0.94 0.10 2.26; O -2.66 1.07 -0.17; O 1.57 -1.30 -2.05; Hf 0.64 0.29 -2.84; Hf 0.61 1.27 2.59; Si -1.86 2.16 -1.05; Si 3.20 -0.37 0.84; O 2.96 -1.80 0.16"}, "hops": [{"top_eV": 0.7, "neighbours_at_the_top_Å": "O 2.10, O 2.31, O 2.57", "next_site_eV": 0.39, "neighbours_there_Å": "O 2.12, O 2.12", "guest_moves_Å": 2.7, "film's_largest_move_Å": 0.3, "lesser_sites_passed": 1}, {"top_eV": 1.0, "neighbours_at_the_top_Å": "O 2.10, O 2.23", "next_site_eV": 0.55, "neighbours_there_Å": "O 2.00, O 2.01", "guest_moves_Å": 1.6, "film's_largest_move_Å": 0.4}, {"top_eV": 1.19, "neighbours_at_the_top_Å": "O 2.11, O 2.24", "next_site_eV": 0.8, "neighbours_there_Å": "O 2.11, O 2.15", "guest_moves_Å": 1.8, "film's_largest_move_Å": 0.4}, {"top_eV": 1.11, "neighbours_at_the_top_Å": "O 2.33, O 2.33, Hf 3.33", "next_site_eV": 0.93, "neighbours_there_Å": "O 2.17, O 2.21, Hf 3.44", "guest_moves_Å": 2.0, "film's_largest_move_Å": 0.7, "lesser_sites_passed": 1}, {"top_eV": 1.65, "neighbours_at_the_top_Å": "O 2.13, O 2.26, O 2.45", "next_site_eV": 0.86, "neighbours_there_Å": "O 2.00, O 2.00", "guest_moves_Å": 2.6, "film's_largest_move_Å": 0.6}, {"top_eV": 1.19, "neighbours_at_the_top_Å": "O 2.17, O 2.18", "next_site_eV": 0.42, "neighbours_there_Å": "O 2.08, O 2.13", "guest_moves_Å": 1.7, "film's_largest_move_Å": 0.5}], "film's_bonds_changed_at_the_end": "none", "lasting_change_in_the_film_eV": 0.0}}}, "doubts": ["Some of these results are doubtful; see the notes after them."], "notes_on_the_results": {"doubts": ["In cell 3 a clearly lower chain also goes 10 Å, but was followed only as far as a shallow site, so the barrier may be too high."]}, "run_times": ["further relaxations at one charge, in r²SCAN at the searches' cutoff, in our DFT code, 3 runs (109 atoms): 72 to 83 s each on one H100.", "a stretch of the search for hops, in r²SCAN at the searches' cutoff, in our DFT code, 3 runs (109 atoms): 723 to 890 s each on one H100.", "bands that could complete a lower chain, in r²SCAN at the searches' cutoff, in our DFT code, 3 runs (109 atoms): 20 to 32 s each on one H100.", "single points in r²SCAN, with the search for lower states, in our DFT code, 10 runs (108 to 109 atoms): 188 to 860 s each on 8 vCPUs (AMD EPYC 9755).", "single points in r²SCAN, then r²SCAN+rVV10, then PBEsol, with the search for lower states, in our DFT code, 6 runs (109 atoms): 161 to 266 s each on 8 vCPUs (AMD EPYC 9755).", "single points in HSE06, then DD-PBE0, with the search for lower states, in our DFT code, 3 runs (109 atoms): 387 to 448 s each on 16 vCPUs (AMD EPYC 9755, Intel Xeon 6975P-C).", "relaxations of the film with the guest taken out, in r²SCAN at the searches' cutoff, in our DFT code, 3 runs (108 atoms): 163 to 214 s each on 4 vCPUs (AMD EPYC 9755).", "single points in HSE06, then DD-PBE0, with the search for lower states, in our DFT code, 3 runs (109 atoms): 20 to 22 s each on one H100."]}